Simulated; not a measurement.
{"material": "Cd on InAs(110)", "family": "semiconductors under one contact", "design": {"semiconductor": "InAs", "face": "(110)", "contact": "Cd"}, "name": "Cd on InAs(110)", "semiconductor": "InAs", "semiconductor_face": "(110)", "contact": "Cd", "contact_structure": "hcp", "contact_space_group": "P6_3/mmc", "spin": "none, so any magnetic order is left out", "terminating_element": null, "segregated_element": null, "method": "Periodic cells of alternating semiconductor and contact, each with two interfaces and its own orientation of the contact, which takes the strain. The learned potential PET-MAD chose each cell's endings and arrangement. Our DFT code then relaxed all but the semiconductor's middle in r²SCAN (PAW, 480 eV). A barrier joins r²SCAN's Fermi level to the bulk's HSE06 band edges through the electrostatic potential in that middle, with spin–orbit coupling in the valence edge. It and the interface energy are means of the cell's two interfaces. The interface energy is against the bulk semiconductor and the strained contact, whose strain energy is the learned potential's, at the chemical potentials given, which are in the middle of any range that is left free, and against the pure element for any added atoms. That with no reservoir has each cell at the potentials that favour it least, of those that the two crystals allow. A relaxation has settled once its forces are under 0.12 eV/Å and the next step promises under 0.03 eV, or once they are under 0.35 eV/Å and two steps have gained under 0.03 eV.", "check_against_measurements": {"summary": "The calculated electron barriers were compared with 84 published values, for cleanly laid metals and a few silicides on 16 semiconductors, and their difference between two semiconductors under one contact was 0.42 eV off (root mean square), or 0.38 eV without two partly finished cases. Diamond, SiC, GaN and ZnO were then set aside, as their barriers had been 0.6 to 1.2 eV off in separate checks of changing the contact, and on the other eleven it was 0.30 eV off, against 0.58 eV for predicting none, with barriers that were 0.16 eV too low on average, and nearly 0.4 eV on ZnS, ZnTe and CdTe. The difference between two contacts on one III–V crystal was worse than predicting none, and so was that between two nitrides or other such compounds on Si or Ge. On Ge, counting a later comparison, six of the seven contacts that were calculated under 0.35 eV measure 0.49 to 0.60. The ordered alloys, InAs, GaSb, AlSb, AlP, BP, BAs, BeTe, CdSe, the polar faces of CdS, compound contacts on any of these but Si and Ge, hole barriers, interface energies and the effect of changing the face are unchecked.", "properties": {"electron barrier": {"bar": "missed, with an error in a change of 0.42 eV, against a bar of 0.40 and 1.50 for predicting no change, once two partly finished cases are counted", "least_change_taken_as_resolved": "0.45 eV"}}, "failed": {"a barrier's change between two contacts on one III–V crystal": "an error in a change of 0.22 eV, against a bar of 0.40 and 0.17 for predicting no change", "a barrier's change between two nitrides or other such compounds on Si or Ge": "an error in a change of 0.36 eV, against a bar of 0.40 and 0.26 for predicting no change"}}, "notes": ["arsenic's chemical potential is against its layers as r²SCAN relaxed them, which lie much further apart than in grey arsenic", "every interface is clean and at 0 K; the search lets the outer 3 to 4 Å of each crystal mix, which for a reactive metal can take up most or all of the contact, as that may be only 11 Å thick", "the search is short and can miss the lowest arrangement, and the barriers have no image lowering or band bending", "the k-mesh is shifted to leave out the zone's centre, so states at a band's very edge aren't sampled; a negative barrier means that the Fermi level lies in the band, and its size is rough", "VASP supplied the band edges' small steps from the k-mesh to the true extrema, and the spin–orbit shift"], "caution": "Some of these results are doubtful; see the notes after them.", "electron_barrier_eV": -0.2, "hole_barrier_eV": 0.45, "hse06_band_gap_eV": 0.25, "interface_energy_J_per_m2": 0.45, "interface_energy_with_no_reservoir_J_per_m2": 0.49, "values_are": "means over the cells", "cells_without_a_result": 0, "barrier_standard_error_eV": 0.07, "barrier_standard_error_is": "from the 0.14 eV by which such a contact's cells usually scatter", "chemical_potentials_against_the_elements_eV": {"In": -0.39, "As": -0.39, "Cd": 0.0}, "cells": [{"contact_face": "(0001)", "contact_strains_percent": [0.4, -5.9], "area_angstrom2": 79.1, "formula": "As36Cd67In35", "electron_barrier_eV": -0.14, "hole_barrier_eV": 0.39, "interface_energy_J_per_m2": 0.37, "rough_electron_barriers_at_the_semiconductors_upper_and_lower_faces_from_the_field_in_its_middle_eV": [-0.09, -0.19], "k_mesh": [4, 4, 1], "largest_force_eV_per_angstrom": 0.036, "relaxation_settled": true, "thickest_mixed_layer_angstrom": 0.3, "contact_atoms": 67, "contact_atoms_over_3.6_angstrom_from_the_semiconductors": 50, "structure_from_the_learned_potential": {"lattice_angstrom": [[4.319, 6.108, 0.0], [-8.638, 6.108, 0.0], [-0.971, 1.39, 44.757]], "species": ["Cd", "Cd", "Cd", "Cd", "Cd", "Cd", "Cd", "Cd", "Cd", "Cd", "Cd", "Cd", "Cd", "Cd", "Cd", "Cd", "Cd", "Cd", "Cd", "Cd", "Cd", "Cd", "As", "In", "In", "As", "In", "As", "As", "As", "In", "As", "In", "In", "In", "In", "As", "In", "As", "As", "In", "As", "In", "As", "In", "As", "In", "As", "In", "As", "In", "As", "In", "As", "In", "As", "In", "As", "In", "As", "In", "As", "In", "As", "In", "As", "In", "As", "In", "As", "In", "As", "In", "As", "In", "As", "As", "In", "As", "In", "In", "As", "In", "In", "As", "In", "As", "As", "Cd", "As", "In", "In", "As", "As", "Cd", "Cd", "Cd", "Cd", "Cd", "Cd", "Cd", "Cd", "Cd", "Cd", "Cd", "Cd", "Cd", "Cd", "Cd", "Cd", "Cd", "Cd", "Cd", "Cd", "Cd", "Cd", "Cd", "Cd", "Cd", "Cd", "Cd", "Cd", "Cd", "Cd", "Cd", "Cd", "Cd", "Cd", "Cd", "Cd", "Cd", "Cd", "Cd", "Cd", "Cd", "Cd", "Cd", "Cd"], "cartesian_positions_angstrom": [[-2.05, 1.594, -18.296], [-5.617, 8.31, -18.333], [-7.935, 6.534, -18.147], [-2.828, 7.113, -18.361], [-0.506, 8.824, -18.301], [-0.144, 5.969, -17.7], [-5.188, 5.507, -17.534], [2.681, 4.921, -17.321], [-3.17, 9.82, -17.17], [-2.486, 4.274, -17.067], [0.387, 3.154, -17.054], [-4.331, 7.668, -15.404], [-0.765, 1.013, -15.305], [0.677, 8.152, -15.375], [-6.678, 5.832, -14.921], [-1.612, 6.344, -14.983], [1.188, 5.345, -14.608], [-3.974, 4.76, -14.422], [1.615, 2.528, -14.226], [-4.696, 10.352, -14.184], [-1.948, 9.139, -14.041], [-1.29, 3.605, -13.678], [-2.089, 1.612, -11.971], [-0.008, 6.184, -11.913], [-4.319, 6.1, -11.901], [-6.523, 7.582, -11.84], [-4.34, 12.127, -11.874], [-2.177, 7.696, -11.84], [0.014, 4.604, -9.771], [-4.294, 4.584, -9.737], [-2.142, 3.044, -9.727], [-4.338, 10.64, -9.7], [2.135, 3.028, -9.698], [-2.138, 9.182, -9.66], [0.014, 6.107, -7.562], [-4.315, 6.108, -7.557], [2.168, 7.643, -7.566], [4.308, 6.1, -7.554], [-6.488, 7.619, -7.548], [-2.149, 7.623, -7.543], [-2.16, 9.162, -5.399], [-4.319, 4.581, -5.399], [-6.478, 9.162, -5.399], [-4.319, 10.689, -5.399], [-2.16, 3.054, -5.399], [0.0, 4.581, -5.399], [-4.319, 6.108, -3.239], [-2.16, 7.635, -3.239], [-8.638, 6.108, -3.239], [-6.478, 7.635, -3.239], [0.0, 6.108, -3.239], [-2.16, 1.527, -3.239], [-2.16, 9.162, -1.08], [-4.319, 4.581, -1.08], [-6.478, 9.162, -1.08], [-4.319, 10.689, -1.08], [-2.16, 3.054, -1.08], [0.0, 4.581, -1.08], [-4.319, 6.108, 1.08], [-2.16, 7.635, 1.08], [-8.638, 6.108, 1.08], [-6.478, 7.635, 1.08], [0.0, 6.108, 1.08], [-2.16, 1.527, 1.08], [-2.16, 9.162, 3.239], [-4.319, 4.581, 3.239], [-6.478, 9.162, 3.239], [-4.319, 10.689, 3.239], [-2.16, 3.054, 3.239], [0.0, 4.581, 3.239], [-4.319, 6.108, 5.399], [-2.16, 7.635, 5.399], [-8.638, 6.108, 5.399], [-6.478, 7.635, 5.399], [0.0, 6.108, 5.399], [-2.16, 1.527, 5.399], [-0.008, 4.557, 7.538], [-2.189, 3.068, 7.544], [-4.309, 10.689, 7.553], [-6.47, 9.164, 7.557], [-2.155, 9.148, 7.571], [-4.333, 4.602, 7.578], [-0.046, 6.102, 9.668], [-0.023, 0.035, 9.679], [2.11, 7.618, 9.692], [-4.285, 6.128, 9.736], [-6.473, 7.631, 9.734], [-2.144, 7.669, 9.77], [-2.136, 9.46, 11.668], [-0.068, 4.556, 11.823], [-2.208, 3.013, 11.85], [2.125, 3.094, 11.849], [-4.383, 10.772, 11.854], [-4.221, 4.755, 12.028], [-3.335, 6.759, 13.633], [-8.412, 6.187, 13.957], [1.787, 7.341, 14.154], [-0.534, 5.591, 14.219], [-6.084, 7.89, 14.382], [-0.994, 8.378, 14.625], [-3.725, 9.475, 15.002], [-0.182, 2.816, 14.974], [-5.711, 5.104, 15.026], [-2.915, 4.051, 15.337], [2.155, 4.641, 15.35], [-4.556, 7.229, 16.94], [-1.729, 6.134, 17.123], [3.358, 6.727, 17.098], [0.572, 7.888, 17.294], [1.336, 2.402, 17.537], [-2.255, 8.915, 17.802], [-4.954, 10.12, 18.188], [-1.433, 3.397, 18.168], [-6.907, 5.691, 18.033], [0.86, 5.191, 18.377], [-4.187, 4.583, 18.27], [-5.926, 7.973, 20.2], [2.333, 4.684, 21.193], [-0.478, 5.887, 21.422], [-3.113, 6.786, 20.088], [0.367, 0.197, 20.855], [-2.384, 1.26, 20.207], [-0.777, 8.556, 20.456], [-3.526, 9.554, 20.932], [-0.029, 3.01, 20.879], [-2.758, 4.086, 21.102], [-5.474, 5.355, 21.287], [-4.84, 6.363, 24.451], [-5.235, 9.051, 23.458], [0.636, 4.202, 23.769], [-2.057, 5.246, 24.747], [-7.218, 4.6, 23.828], [3.057, 5.766, 24.477], [0.274, 6.984, 24.335], [-2.45, 7.771, 23.296], [1.041, 1.334, 23.795], [-1.708, 2.448, 23.53], [-4.415, 3.629, 23.538]]}, "structure_relaxed_in_r2scan": {"lattice_angstrom": [[4.319, 6.108, 0.0], [-8.638, 6.108, 0.0], [-0.984, 1.439, 44.774]], "species": ["Cd", "Cd", "Cd", "Cd", "Cd", "Cd", "Cd", "Cd", "Cd", "Cd", "Cd", "Cd", "Cd", "Cd", "Cd", "Cd", "Cd", "Cd", "Cd", "Cd", "Cd", "Cd", "As", "In", "In", "As", "In", "As", "As", "As", "In", "As", "In", "In", "In", "In", "As", "In", "As", "As", "In", "As", "In", "As", "In", "As", "In", "As", "In", "As", "In", "As", "In", "As", "In", "As", "In", "As", "In", "As", "In", "As", "In", "As", "In", "As", "In", "As", "In", "As", "In", "As", "In", "As", "In", "As", "As", "In", "As", "In", "In", "As", "In", "In", "As", "In", "As", "As", "Cd", "As", "In", "In", "As", "As", "Cd", "Cd", "Cd", "Cd", "Cd", "Cd", "Cd", "Cd", "Cd", "Cd", "Cd", "Cd", "Cd", "Cd", "Cd", "Cd", "Cd", "Cd", "Cd", "Cd", "Cd", "Cd", "Cd", "Cd", "Cd", "Cd", "Cd", "Cd", "Cd", "Cd", "Cd", "Cd", "Cd", "Cd", "Cd", "Cd", "Cd", "Cd", "Cd", "Cd", "Cd", "Cd", "Cd", "Cd"], "cartesian_positions_angstrom": [[-2.039, 1.587, -18.278], [-5.602, 8.325, -18.326], [-7.922, 6.532, -18.175], [-2.818, 7.105, -18.39], [-0.49, 8.848, -18.309], [-0.127, 5.972, -17.718], [-5.178, 5.521, -17.544], [2.683, 4.915, -17.319], [-3.158, 9.816, -17.159], [-2.495, 4.282, -17.083], [0.367, 3.152, -17.032], [-4.346, 7.659, -15.41], [-0.776, 0.987, -15.311], [0.673, 8.144, -15.382], [-6.695, 5.842, -14.962], [-1.643, 6.359, -15.019], [1.142, 5.32, -14.605], [-3.988, 4.75, -14.393], [1.635, 2.525, -14.238], [-4.703, 10.374, -14.16], [-1.974, 9.131, -14.11], [-1.282, 3.564, -13.789], [-2.081, 1.644, -11.981], [-0.006, 6.209, -11.922], [-4.316, 6.1, -11.895], [-6.52, 7.578, -11.838], [-4.345, 12.133, -11.846], [-2.181, 7.717, -11.863], [0.02, 4.618, -9.767], [-4.288, 4.588, -9.713], [-2.132, 3.051, -9.731], [-4.34, 10.632, -9.674], [2.128, 3.021, -9.708], [-2.129, 9.182, -9.675], [0.012, 6.108, -7.568], [-4.315, 6.111, -7.558], [2.169, 7.645, -7.563], [4.31, 6.101, -7.554], [-6.488, 7.622, -7.544], [-2.149, 7.629, -7.543], [-2.16, 9.162, -5.399], [-4.319, 4.581, -5.399], [-6.478, 9.162, -5.399], [-4.319, 10.689, -5.399], [-2.16, 3.054, -5.399], [0.0, 4.581, -5.399], [-4.319, 6.108, -3.239], [-2.16, 7.635, -3.239], [-8.638, 6.108, -3.239], [-6.478, 7.635, -3.239], [0.0, 6.108, -3.239], [-2.16, 1.527, -3.239], [-2.16, 9.162, -1.08], [-4.319, 4.581, -1.08], [-6.478, 9.162, -1.08], [-4.319, 10.689, -1.08], [-2.16, 3.054, -1.08], [0.0, 4.581, -1.08], [-4.319, 6.108, 1.08], [-2.16, 7.635, 1.08], [-8.638, 6.108, 1.08], [-6.478, 7.635, 1.08], [0.0, 6.108, 1.08], [-2.16, 1.527, 1.08], [-2.16, 9.162, 3.239], [-4.319, 4.581, 3.239], [-6.478, 9.162, 3.239], [-4.319, 10.689, 3.239], [-2.16, 3.054, 3.239], [0.0, 4.581, 3.239], [-4.319, 6.108, 5.399], [-2.16, 7.635, 5.399], [-8.638, 6.108, 5.399], [-6.478, 7.635, 5.399], [0.0, 6.108, 5.399], [-2.16, 1.527, 5.399], [-0.011, 4.563, 7.539], [-2.191, 3.07, 7.543], [-4.316, 10.693, 7.55], [-6.475, 9.165, 7.558], [-2.161, 9.148, 7.574], [-4.337, 4.602, 7.573], [-0.051, 6.097, 9.685], [-0.018, 0.032, 9.693], [2.108, 7.614, 9.668], [-4.284, 6.122, 9.75], [-6.47, 7.632, 9.71], [-2.149, 7.671, 9.756], [-2.166, 9.405, 11.731], [-0.078, 4.565, 11.842], [-2.219, 3.016, 11.835], [2.119, 3.112, 11.825], [-4.383, 10.793, 11.88], [-4.244, 4.752, 12.041], [-3.305, 6.732, 13.676], [-8.4, 6.143, 14.059], [1.814, 7.342, 14.135], [-0.491, 5.599, 14.275], [-6.087, 7.877, 14.339], [-0.966, 8.399, 14.531], [-3.72, 9.444, 14.972], [-0.186, 2.812, 14.958], [-5.693, 5.102, 15.051], [-2.916, 4.053, 15.329], [2.181, 4.604, 15.349], [-4.57, 7.232, 16.966], [-1.734, 6.112, 17.134], [3.348, 6.724, 17.1], [0.562, 7.882, 17.246], [1.334, 2.405, 17.528], [-2.243, 8.912, 17.781], [-4.948, 10.089, 18.163], [-1.429, 3.369, 18.168], [-6.919, 5.696, 18.092], [0.891, 5.189, 18.383], [-4.178, 4.566, 18.262], [-5.926, 7.956, 20.25], [2.32, 4.643, 21.183], [-0.477, 5.858, 21.343], [-3.132, 6.771, 20.076], [0.363, 0.162, 20.888], [-2.393, 1.249, 20.228], [-0.785, 8.55, 20.47], [-3.518, 9.532, 20.928], [-0.034, 2.97, 20.876], [-2.752, 4.061, 21.103], [-5.472, 5.303, 21.281], [-4.833, 6.392, 24.403], [-5.235, 9.103, 23.454], [0.632, 4.241, 23.762], [-2.046, 5.258, 24.753], [-7.219, 4.634, 23.866], [3.034, 5.802, 24.487], [0.275, 7.014, 24.311], [-2.418, 7.831, 23.352], [1.042, 1.364, 23.832], [-1.694, 2.506, 23.563], [-4.406, 3.653, 23.573]]}}, {"contact_face": "(0001)", "contact_strains_percent": [0.4, -5.9], "area_angstrom2": 79.1, "formula": "As36Cd69In36", "electron_barrier_eV": -0.2, "hole_barrier_eV": 0.45, "interface_energy_J_per_m2": 0.45, "k_mesh": [4, 4, 1], "largest_force_eV_per_angstrom": 0.062, "relaxation_settled": true, "thickest_mixed_layer_angstrom": 0.0, "contact_atoms": 69, "contact_atoms_over_3.6_angstrom_from_the_semiconductors": 54, "structure_from_the_learned_potential": {"lattice_angstrom": [[4.319, 6.108, 0.0], [-8.638, 6.108, 0.0], [3.545, -3.505, 45.603]], "species": ["Cd", "Cd", "Cd", "Cd", "Cd", "Cd", "Cd", "Cd", "Cd", "Cd", "Cd", "Cd", "Cd", "Cd", "Cd", "Cd", "Cd", "Cd", "Cd", "Cd", "Cd", "Cd", "Cd", "Cd", "In", "In", "As", "As", "As", "In", "As", "In", "As", "In", "In", "As", "As", "In", "In", "As", "As", "In", "In", "As", "In", "As", "In", "As", "In", "As", "In", "As", "In", "As", "In", "As", "In", "As", "In", "As", "In", "As", "In", "As", "In", "As", "In", "As", "In", "As", "In", "As", "In", "As", "In", "As", "In", "As", "In", "As", "As", "In", "As", "In", "In", "In", "In", "As", "As", "As", "As", "As", "In", "As", "In", "In", "Cd", "Cd", "Cd", "Cd", "Cd", "Cd", "Cd", "Cd", "Cd", "Cd", "Cd", "Cd", "Cd", "Cd", "Cd", "Cd", "Cd", "Cd", "Cd", "Cd", "Cd", "Cd", "Cd", "Cd", "Cd", "Cd", "Cd", "Cd", "Cd", "Cd", "Cd", "Cd", "Cd", "Cd", "Cd", "Cd", "Cd", "Cd", "Cd", "Cd", "Cd", "Cd", "Cd", "Cd", "Cd"], "cartesian_positions_angstrom": [[-1.067, 8.804, -18.622], [-0.915, 0.957, -17.764], [-7.582, 4.832, -18.266], [-3.953, 8.148, -19.177], [-6.763, 7.613, -18.682], [0.757, 6.574, -18.725], [-2.043, 5.947, -18.774], [2.647, 4.302, -19.076], [-0.151, 3.76, -18.539], [-4.762, 5.584, -17.872], [-2.734, 3.449, -17.194], [-1.983, 9.881, -15.926], [0.854, 2.383, -15.915], [1.693, 5.314, -15.948], [-4.935, 9.184, -16.087], [-0.137, 7.617, -15.672], [-2.974, 6.994, -15.74], [-5.74, 6.596, -14.81], [-4.253, 11.863, -14.89], [-1.041, 5.034, -14.688], [-1.769, 2.143, -14.528], [-3.921, 4.257, -14.243], [1.029, 3.61, -13.253], [-3.164, 9.738, -13.244], [-4.252, 6.08, -11.999], [0.058, 6.102, -11.978], [-2.146, 7.688, -11.926], [-2.083, 1.506, -11.96], [-6.47, 7.724, -11.926], [-4.253, 12.156, -11.827], [-4.334, 4.59, -9.786], [-2.15, 3.078, -9.778], [0.001, 4.62, -9.746], [-2.132, 9.106, -9.674], [2.164, 3.067, -9.671], [-4.286, 10.657, -9.656], [-2.165, 1.555, -7.599], [-4.317, 6.085, -7.575], [0.014, 6.109, -7.546], [-6.473, 7.62, -7.548], [-2.154, 7.603, -7.529], [-0.013, 0.023, -7.531], [-2.16, 9.162, -5.399], [-4.319, 4.581, -5.399], [-6.478, 9.162, -5.399], [-4.319, 10.689, -5.399], [-2.16, 3.054, -5.399], [0.0, 4.581, -5.399], [-4.319, 6.108, -3.239], [-2.16, 7.635, -3.239], [-8.638, 6.108, -3.239], [-6.478, 7.635, -3.239], [0.0, 6.108, -3.239], [-2.16, 1.527, -3.239], [-2.16, 9.162, -1.08], [-4.319, 4.581, -1.08], [-6.478, 9.162, -1.08], [-4.319, 10.689, -1.08], [-2.16, 3.054, -1.08], [0.0, 4.581, -1.08], [-4.319, 6.108, 1.08], [-2.16, 7.635, 1.08], [-8.638, 6.108, 1.08], [-6.478, 7.635, 1.08], [0.0, 6.108, 1.08], [-2.16, 1.527, 1.08], [-2.16, 9.162, 3.239], [-4.319, 4.581, 3.239], [-6.478, 9.162, 3.239], [-4.319, 10.689, 3.239], [-2.16, 3.054, 3.239], [0.0, 4.581, 3.239], [-4.319, 6.108, 5.399], [-2.16, 7.635, 5.399], [-8.638, 6.108, 5.399], [-6.478, 7.635, 5.399], [0.0, 6.108, 5.399], [-2.16, 1.527, 5.399], [-2.157, 3.085, 7.522], [-4.332, 4.564, 7.554], [-4.322, 10.69, 7.556], [-6.475, 9.165, 7.552], [0.008, 4.596, 7.574], [-2.176, 9.147, 7.566], [-0.024, 6.189, 9.679], [4.305, 6.133, 9.678], [-4.302, 6.032, 9.736], [-6.45, 7.583, 9.698], [-2.157, 1.601, 9.724], [-2.21, 7.655, 9.773], [0.104, 4.613, 11.852], [-4.364, 10.767, 11.894], [-6.413, 9.031, 11.877], [-4.378, 4.612, 11.994], [-2.16, 3.077, 11.996], [-2.191, 9.087, 12.026], [2.097, 6.35, 12.874], [-5.082, 6.421, 13.913], [-2.229, 7.282, 14.272], [-7.989, 5.726, 14.332], [-0.279, 5.07, 14.532], [1.554, 2.356, 14.612], [-1.285, 2.139, 14.893], [-3.119, 4.513, 15.172], [-4.347, 9.116, 15.267], [-1.648, 10.19, 15.779], [0.28, 7.854, 15.774], [2.432, 5.379, 15.765], [0.579, 3.568, 17.194], [-6.021, 7.379, 17.327], [-1.336, 5.936, 17.406], [-3.234, 8.177, 17.845], [-2.135, 3.085, 18.088], [-0.182, 0.832, 18.004], [-4.087, 5.33, 18.096], [-2.559, 10.972, 18.8], [-0.562, 8.668, 18.868], [1.336, 6.375, 18.602], [-5.354, 10.229, 18.391], [-3.172, 4.185, 21.09], [0.334, 7.49, 21.688], [-0.426, 4.709, 20.313], [-5.151, 6.398, 20.965], [-1.608, 9.79, 21.933], [-2.36, 7.008, 20.587], [1.548, 2.421, 20.3], [-7.908, 5.957, 21.744], [-4.312, 9.224, 21.002], [-1.204, 1.945, 21.079], [2.259, 5.239, 21.381], [-1.437, 5.785, 23.382], [-2.214, 3.015, 24.042], [1.264, 6.292, 24.392], [-3.365, 8.063, 23.699], [-4.203, 5.259, 24.088], [-0.673, 8.558, 24.71], [-5.298, 10.28, 24.036], [-6.17, 7.437, 23.903], [-2.626, 10.854, 25.017], [0.558, 3.503, 23.36], [-0.27, 0.924, 24.75]]}, "structure_relaxed_in_r2scan": {"lattice_angstrom": [[4.319, 6.108, 0.0], [-8.638, 6.108, 0.0], [3.634, -3.492, 45.594]], "species": ["Cd", "Cd", "Cd", "Cd", "Cd", "Cd", "Cd", "Cd", "Cd", "Cd", "Cd", "Cd", "Cd", "Cd", "Cd", "Cd", "Cd", "Cd", "Cd", "Cd", "Cd", "Cd", "Cd", "Cd", "In", "In", "As", "As", "As", "In", "As", "In", "As", "In", "In", "As", "As", "In", "In", "As", "As", "In", "In", "As", "In", "As", "In", "As", "In", "As", "In", "As", "In", "As", "In", "As", "In", "As", "In", "As", "In", "As", "In", "As", "In", "As", "In", "As", "In", "As", "In", "As", "In", "As", "In", "As", "In", "As", "In", "As", "As", "In", "As", "In", "In", "In", "In", "As", "As", "As", "As", "As", "In", "As", "In", "In", "Cd", "Cd", "Cd", "Cd", "Cd", "Cd", "Cd", "Cd", "Cd", "Cd", "Cd", "Cd", "Cd", "Cd", "Cd", "Cd", "Cd", "Cd", "Cd", "Cd", "Cd", "Cd", "Cd", "Cd", "Cd", "Cd", "Cd", "Cd", "Cd", "Cd", "Cd", "Cd", "Cd", "Cd", "Cd", "Cd", "Cd", "Cd", "Cd", "Cd", "Cd", "Cd", "Cd", "Cd", "Cd"], "cartesian_positions_angstrom": [[-1.113, 8.78, -18.594], [-0.894, 0.94, -17.812], [-7.577, 4.798, -18.241], [-3.976, 8.143, -19.206], [-6.76, 7.592, -18.667], [0.738, 6.595, -18.655], [-2.052, 5.924, -18.894], [2.634, 4.313, -19.068], [-0.139, 3.758, -18.505], [-4.736, 5.568, -17.831], [-2.744, 3.416, -17.275], [-1.984, 9.889, -15.874], [0.795, 2.438, -15.907], [1.71, 5.365, -15.924], [-4.938, 9.237, -16.143], [-0.112, 7.68, -15.65], [-2.932, 7.006, -15.808], [-5.768, 6.629, -15.024], [-4.233, 11.886, -14.925], [-0.984, 5.016, -14.802], [-1.79, 2.149, -14.474], [-3.862, 4.361, -14.36], [1.022, 3.605, -13.253], [-3.218, 9.714, -13.241], [-4.258, 6.065, -12.041], [0.053, 6.087, -12.004], [-2.15, 7.686, -11.906], [-2.078, 1.482, -11.908], [-6.459, 7.724, -11.916], [-4.246, 12.152, -11.82], [-4.334, 4.595, -9.783], [-2.145, 3.08, -9.778], [0.002, 4.628, -9.732], [-2.124, 9.094, -9.673], [2.159, 3.056, -9.679], [-4.282, 10.644, -9.639], [-2.161, 1.561, -7.586], [-4.317, 6.082, -7.588], [0.023, 6.106, -7.554], [-6.471, 7.625, -7.538], [-2.15, 7.601, -7.517], [-0.01, 0.023, -7.54], [-2.16, 9.162, -5.399], [-4.319, 4.581, -5.399], [-6.478, 9.162, -5.399], [-4.319, 10.689, -5.399], [-2.16, 3.054, -5.399], [0.0, 4.581, -5.399], [-4.319, 6.108, -3.239], [-2.16, 7.635, -3.239], [-8.638, 6.108, -3.239], [-6.478, 7.635, -3.239], [0.0, 6.108, -3.239], [-2.16, 1.527, -3.239], [-2.16, 9.162, -1.08], [-4.319, 4.581, -1.08], [-6.478, 9.162, -1.08], [-4.319, 10.689, -1.08], [-2.16, 3.054, -1.08], [0.0, 4.581, -1.08], [-4.319, 6.108, 1.08], [-2.16, 7.635, 1.08], [-8.638, 6.108, 1.08], [-6.478, 7.635, 1.08], [0.0, 6.108, 1.08], [-2.16, 1.527, 1.08], [-2.16, 9.162, 3.239], [-4.319, 4.581, 3.239], [-6.478, 9.162, 3.239], [-4.319, 10.689, 3.239], [-2.16, 3.054, 3.239], [0.0, 4.581, 3.239], [-4.319, 6.108, 5.399], [-2.16, 7.635, 5.399], [-8.638, 6.108, 5.399], [-6.478, 7.635, 5.399], [0.0, 6.108, 5.399], [-2.16, 1.527, 5.399], [-2.16, 3.076, 7.528], [-4.334, 4.569, 7.546], [-4.328, 10.693, 7.554], [-6.481, 9.164, 7.564], [0.002, 4.594, 7.559], [-2.179, 9.149, 7.58], [-0.034, 6.186, 9.676], [4.292, 6.123, 9.706], [-4.313, 6.031, 9.746], [-6.462, 7.588, 9.694], [-2.176, 1.596, 9.698], [-2.218, 7.66, 9.766], [0.046, 4.607, 11.825], [-4.351, 10.759, 11.914], [-6.452, 9.086, 11.856], [-4.402, 4.651, 12.004], [-2.222, 3.061, 12.001], [-2.168, 9.079, 12.051], [2.078, 6.354, 12.91], [-5.057, 6.356, 14.088], [-2.255, 7.318, 14.378], [-8.002, 5.787, 14.374], [-0.3, 5.068, 14.519], [1.55, 2.409, 14.603], [-1.277, 2.158, 14.902], [-3.08, 4.499, 15.262], [-4.388, 9.146, 15.243], [-1.66, 10.139, 15.795], [0.3, 7.809, 15.76], [2.409, 5.368, 15.767], [0.604, 3.572, 17.26], [-6.035, 7.365, 17.289], [-1.338, 5.946, 17.463], [-3.232, 8.186, 17.771], [-2.145, 3.081, 18.051], [-0.176, 0.831, 18.001], [-4.117, 5.334, 18.093], [-2.568, 10.976, 18.895], [-0.576, 8.661, 18.842], [1.349, 6.358, 18.587], [-5.33, 10.2, 18.377], [-3.161, 4.179, 21.069], [0.339, 7.472, 21.664], [-0.399, 4.707, 20.34], [-5.152, 6.374, 20.998], [-1.601, 9.757, 21.916], [-2.362, 7.011, 20.574], [1.556, 2.384, 20.251], [-7.914, 5.965, 21.814], [-4.312, 9.23, 21.009], [-1.203, 1.946, 21.051], [2.276, 5.227, 21.399], [-1.414, 5.798, 23.434], [-2.198, 3.001, 23.978], [1.302, 6.27, 24.34], [-3.34, 8.08, 23.732], [-4.177, 5.248, 24.065], [-0.624, 8.56, 24.735], [-5.288, 10.256, 24.037], [-6.16, 7.412, 23.874], [-2.604, 10.862, 24.982], [0.565, 3.484, 23.32], [-0.258, 0.931, 24.833]]}}, {"contact_face": "(10-10)", "contact_strains_percent": [5.7, -2.9], "area_angstrom2": 52.8, "formula": "As25Cd29In23", "electron_barrier_eV": -0.16, "hole_barrier_eV": 0.41, "interface_energy_J_per_m2": 0.54, "k_mesh": [4, 4, 1], "largest_force_eV_per_angstrom": 0.085, "relaxation_settled": true, "thickest_mixed_layer_angstrom": 0.0, "contact_atoms": 29, "contact_atoms_over_3.6_angstrom_from_the_semiconductors": 19, "structure_from_the_learned_potential": {"lattice_angstrom": [[0.0, 6.108, 0.0], [-8.638, 0.0, 0.0], [0.426, 0.174, 38.966]], "species": ["Cd", "Cd", "Cd", "Cd", "Cd", "Cd", "As", "Cd", "Cd", "In", "As", "As", "In", "As", "As", "In", "In", "As", "In", "As", "In", "In", "As", "In", "As", "In", "As", "In", "As", "In", "As", "In", "As", "In", "As", "In", "As", "In", "As", "In", "As", "In", "As", "In", "As", "In", "As", "As", "In", "In", "As", "In", "As", "In", "As", "Cd", "As", "Cd", "Cd", "Cd", "Cd", "Cd", "Cd", "Cd", "Cd", "Cd", "Cd", "Cd", "Cd", "Cd", "Cd", "Cd", "Cd", "Cd", "Cd", "Cd", "Cd"], "cartesian_positions_angstrom": [[-3.02, 2.478, -16.774], [-5.877, 2.545, -16.793], [-8.755, 2.659, -16.497], [0.014, 5.17, -14.841], [-5.884, 0.174, -15.091], [-2.73, 0.161, -15.07], [-4.319, 4.556, -13.776], [-2.007, 3.059, -14.034], [-6.628, 3.048, -14.012], [-8.635, 6.033, -12.035], [-2.112, 1.533, -11.905], [-6.514, 1.525, -11.889], [-4.31, 0.063, -11.683], [0.001, 4.598, -9.799], [-4.316, 4.548, -9.628], [-2.131, 3.05, -9.716], [-6.505, 3.052, -9.708], [-2.149, 1.526, -7.559], [-4.319, 6.13, -7.521], [-6.488, 1.525, -7.556], [-0.0, 6.094, -7.58], [-2.16, 3.054, -5.399], [-4.319, 4.581, -5.399], [-6.478, 3.054, -5.399], [0.0, 4.581, -5.399], [0.0, 0.0, -3.239], [-2.16, 1.527, -3.239], [-4.319, 0.0, -3.239], [-6.478, 1.527, -3.239], [-6.478, 3.054, -1.08], [0.0, 4.581, -1.08], [-2.16, 3.054, -1.08], [-4.319, 4.581, -1.08], [-4.319, 0.0, 1.08], [-6.478, 1.527, 1.08], [0.0, 0.0, 1.08], [-2.16, 1.527, 1.08], [-2.16, 3.054, 3.239], [-4.319, 4.581, 3.239], [-6.478, 3.054, 3.239], [0.0, 4.581, 3.239], [0.0, 0.0, 5.399], [-2.16, 1.527, 5.399], [-4.319, 0.0, 5.399], [-6.478, 1.527, 5.399], [-6.493, 3.072, 7.542], [-4.31, 4.557, 7.547], [-0.017, 4.582, 7.552], [-2.154, 3.018, 7.584], [-4.271, 0.041, 9.63], [-6.474, 1.502, 9.685], [-0.034, 0.011, 9.692], [-2.158, 1.572, 9.809], [-6.476, 3.12, 11.739], [-0.033, 4.563, 11.828], [-2.236, 3.148, 11.92], [-4.4, 4.759, 11.926], [-5.123, 0.578, 13.608], [0.431, 0.142, 13.678], [-1.917, 1.591, 14.414], [-4.14, 3.411, 14.396], [-7.119, 2.647, 14.57], [-1.01, 5.515, 16.191], [-6.721, 5.705, 16.148], [-3.85, 6.08, 16.215], [0.197, 2.728, 17.076], [-2.639, 3.076, 17.019], [-5.529, 2.843, 17.035], [0.416, 5.702, 18.807], [-2.461, 5.912, 18.844], [-5.346, 5.68, 18.785], [-1.154, 2.661, 19.663], [-4.054, 2.508, 19.549], [-6.955, 2.531, 19.685], [-1.024, 5.707, 21.421], [-3.915, 5.305, 21.373], [-6.796, 5.763, 21.415]]}, "structure_relaxed_in_r2scan": {"lattice_angstrom": [[0.0, 6.108, 0.0], [-8.638, 0.0, 0.0], [0.517, 0.081, 38.929]], "species": ["Cd", "Cd", "Cd", "Cd", "Cd", "Cd", "As", "Cd", "Cd", "In", "As", "As", "In", "As", "As", "In", "In", "As", "In", "As", "In", "In", "As", "In", "As", "In", "As", "In", "As", "In", "As", "In", "As", "In", "As", "In", "As", "In", "As", "In", "As", "In", "As", "In", "As", "In", "As", "As", "In", "In", "As", "In", "As", "In", "As", "Cd", "As", "Cd", "Cd", "Cd", "Cd", "Cd", "Cd", "Cd", "Cd", "Cd", "Cd", "Cd", "Cd", "Cd", "Cd", "Cd", "Cd", "Cd", "Cd", "Cd", "Cd"], "cartesian_positions_angstrom": [[-3.069, 2.483, -16.744], [-5.905, 2.461, -16.823], [-8.785, 2.716, -16.521], [0.014, 5.133, -14.836], [-5.909, 0.114, -15.047], [-2.661, 0.203, -14.961], [-4.283, 4.502, -13.788], [-1.926, 3.124, -14.004], [-6.645, 3.09, -14.049], [-8.622, 6.044, -12.054], [-2.106, 1.542, -11.9], [-6.5, 1.537, -11.916], [-4.3, 0.04, -11.73], [0.007, 4.603, -9.796], [-4.318, 4.565, -9.632], [-2.134, 3.063, -9.726], [-6.497, 3.051, -9.734], [-2.147, 1.53, -7.564], [-4.317, 6.132, -7.525], [-6.486, 1.531, -7.564], [0.004, 6.097, -7.588], [-2.16, 3.054, -5.399], [-4.319, 4.581, -5.399], [-6.478, 3.054, -5.399], [0.0, 4.581, -5.399], [0.0, 0.0, -3.239], [-2.16, 1.527, -3.239], [-4.319, 0.0, -3.239], [-6.478, 1.527, -3.239], [-6.478, 3.054, -1.08], [0.0, 4.581, -1.08], [-2.16, 3.054, -1.08], [-4.319, 4.581, -1.08], [-4.319, 0.0, 1.08], [-6.478, 1.527, 1.08], [0.0, 0.0, 1.08], [-2.16, 1.527, 1.08], [-2.16, 3.054, 3.239], [-4.319, 4.581, 3.239], [-6.478, 3.054, 3.239], [0.0, 4.581, 3.239], [0.0, 0.0, 5.399], [-2.16, 1.527, 5.399], [-4.319, 0.0, 5.399], [-6.478, 1.527, 5.399], [-6.498, 3.079, 7.546], [-4.311, 4.559, 7.543], [-0.019, 4.59, 7.551], [-2.151, 3.026, 7.585], [-4.273, 0.047, 9.638], [-6.485, 1.503, 9.67], [-0.044, 0.005, 9.72], [-2.164, 1.583, 9.792], [-6.499, 3.114, 11.736], [-0.052, 4.566, 11.848], [-2.25, 3.122, 11.942], [-4.42, 4.76, 11.916], [-5.182, 0.521, 13.64], [0.405, 0.122, 13.727], [-1.907, 1.603, 14.423], [-4.138, 3.334, 14.369], [-7.072, 2.581, 14.567], [-1.027, 5.582, 16.26], [-6.753, 5.71, 16.204], [-3.864, 6.025, 16.273], [0.222, 2.885, 17.067], [-2.604, 3.154, 17.016], [-5.52, 2.979, 17.053], [0.406, 5.693, 18.864], [-2.474, 5.989, 18.923], [-5.362, 5.772, 18.815], [-1.122, 2.602, 19.639], [-4.02, 2.504, 19.481], [-6.929, 2.501, 19.651], [-1.022, 5.563, 21.45], [-3.918, 5.16, 21.363], [-6.786, 5.777, 21.424]]}}, {"contact_face": "(0001)", "contact_strains_percent": [-2.9, -4.9], "area_angstrom2": 105.5, "formula": "As48Cd92In48", "electron_barrier_eV": -0.28, "hole_barrier_eV": 0.53, "interface_energy_J_per_m2": 0.46, "k_mesh": [4, 2, 1], "largest_force_eV_per_angstrom": 0.042, "relaxation_settled": true, "thickest_mixed_layer_angstrom": 0.0, "contact_atoms": 92, "contact_atoms_over_3.6_angstrom_from_the_semiconductors": 72, "structure_from_the_learned_potential": {"lattice_angstrom": [[-8.638, 0.0, 0.0], [-4.319, -12.216, 0.0], [0.3, -5.39, 45.596]], "species": ["Cd", "Cd", "Cd", "Cd", "Cd", "Cd", "Cd", "Cd", "Cd", "Cd", "Cd", "Cd", "Cd", "Cd", "Cd", "Cd", "Cd", "Cd", "Cd", "Cd", "Cd", "Cd", "Cd", "Cd", "Cd", "Cd", "Cd", "Cd", "Cd", "Cd", "In", "In", "In", "As", "As", "As", "As", "In", "As", "As", "In", "In", "As", "In", "In", "As", "As", "In", "As", "In", "In", "In", "As", "As", "In", "As", "In", "As", "In", "As", "In", "As", "In", "As", "In", "As", "In", "As", "In", "As", "In", "As", "In", "As", "In", "As", "In", "As", "In", "As", "In", "As", "In", "As", "In", "As", "In", "As", "In", "As", "In", "As", "In", "As", "In", "As", "In", "As", "In", "As", "In", "As", "As", "In", "In", "As", "In", "As", "As", "In", "In", "In", "As", "As", "As", "As", "In", "In", "As", "As", "In", "In", "In", "As", "As", "In", "Cd", "Cd", "Cd", "Cd", "Cd", "Cd", "Cd", "Cd", "Cd", "Cd", "Cd", "Cd", "Cd", "Cd", "Cd", "Cd", "Cd", "Cd", "Cd", "Cd", "Cd", "Cd", "Cd", "Cd", "Cd", "Cd", "Cd", "Cd", "Cd", "Cd", "Cd", "Cd", "Cd", "Cd", "Cd", "Cd", "Cd", "Cd", "Cd", "Cd", "Cd", "Cd", "Cd", "Cd", "Cd", "Cd", "Cd", "Cd", "Cd", "Cd", "Cd", "Cd", "Cd", "Cd", "Cd", "Cd", "Cd", "Cd", "Cd", "Cd", "Cd", "Cd"], "cartesian_positions_angstrom": [[-8.616, -10.674, -18.764], [-5.746, -10.715, -18.547], [-1.546, -3.364, -18.263], [-11.506, -10.72, -18.589], [-5.737, -5.79, -17.362], [-7.069, -3.362, -18.284], [-8.625, -5.78, -17.364], [-2.855, -5.781, -17.293], [-4.312, -8.24, -18.066], [-10.058, -8.248, -17.998], [-5.732, -0.88, -17.69], [-8.614, -0.98, -17.391], [-2.874, -0.88, -17.607], [-7.188, -8.335, -17.607], [-4.321, -3.298, -16.862], [-4.284, -10.555, -15.655], [-8.626, -3.445, -15.338], [-10.039, -10.685, -15.694], [-7.149, -10.734, -15.58], [-7.142, -6.114, -14.693], [-4.305, -6.52, -14.817], [-10.099, -6.139, -14.649], [-4.299, -1.044, -14.732], [-7.187, -0.864, -14.49], [-1.391, -0.904, -14.456], [-5.86, -3.445, -14.147], [-2.772, -3.459, -14.148], [-8.595, -8.599, -14.213], [-11.433, -8.816, -13.758], [-5.747, -8.778, -13.683], [-8.634, -12.136, -12.063], [-8.609, -6.149, -11.866], [-4.311, -12.171, -11.944], [-6.405, -4.644, -11.846], [-6.455, -10.577, -11.855], [-10.809, -10.579, -11.861], [-2.202, -4.67, -11.858], [-4.315, -6.29, -11.772], [-4.309, -1.47, -9.861], [-8.634, -1.515, -9.803], [-6.46, -3.012, -9.732], [-2.167, -3.023, -9.744], [-8.633, -7.662, -9.708], [-10.78, -9.206, -9.623], [-6.49, -9.204, -9.615], [-4.315, -7.722, -9.599], [-2.158, -4.551, -7.584], [-4.315, -0.051, -7.586], [-6.474, -4.551, -7.581], [-8.633, -0.035, -7.576], [-8.636, -6.083, -7.552], [-4.317, -6.071, -7.523], [-10.783, -10.744, -7.514], [-6.482, -10.745, -7.512], [-6.478, -3.054, -5.399], [-8.638, -7.635, -5.399], [-2.16, -3.054, -5.399], [-4.319, -7.635, -5.399], [-6.478, -9.162, -5.399], [-4.319, -1.527, -5.399], [-10.797, -9.162, -5.399], [-8.638, -1.527, -5.399], [-4.319, 0.0, -3.239], [-6.478, -4.581, -3.239], [0.0, 0.0, -3.239], [-2.16, -4.581, -3.239], [-4.319, -6.108, -3.239], [-6.478, -10.689, -3.239], [-8.638, -6.108, -3.239], [-10.797, -10.689, -3.239], [-6.478, -9.162, -1.08], [-4.319, -1.527, -1.08], [-10.797, -9.162, -1.08], [-8.638, -1.527, -1.08], [-2.16, -3.054, -1.08], [-4.319, -7.635, -1.08], [-6.478, -3.054, -1.08], [-8.638, -7.635, -1.08], [-4.319, -6.108, 1.08], [-6.478, -10.689, 1.08], [-8.638, -6.108, 1.08], [-10.797, -10.689, 1.08], [-8.638, 0.0, 1.08], [-2.16, -4.581, 1.08], [-4.319, 0.0, 1.08], [-6.478, -4.581, 1.08], [-2.16, -3.054, 3.239], [-4.319, -7.635, 3.239], [-6.478, -3.054, 3.239], [-8.638, -7.635, 3.239], [-10.797, -9.162, 3.239], [-8.638, -1.527, 3.239], [-6.478, -9.162, 3.239], [-4.319, -1.527, 3.239], [-8.638, 0.0, 5.399], [-2.16, -4.581, 5.399], [-4.319, 0.0, 5.399], [-6.478, -4.581, 5.399], [-8.638, -6.108, 5.399], [-10.797, -10.689, 5.399], [-4.319, -6.108, 5.399], [-6.478, -10.689, 5.399], [-4.332, -1.575, 7.518], [-6.478, -9.11, 7.507], [-10.8, -9.122, 7.525], [-8.635, -1.554, 7.546], [-6.492, -3.096, 7.58], [-8.64, -7.607, 7.584], [-4.317, -7.603, 7.583], [-2.156, -3.083, 7.578], [-8.655, -12.16, 9.556], [-12.943, -12.153, 9.607], [-6.483, -10.655, 9.66], [-10.803, -10.595, 9.757], [-6.488, -4.62, 9.782], [-2.157, -4.633, 9.768], [-4.331, -6.16, 9.799], [-8.637, -6.188, 9.816], [-4.299, -1.42, 11.788], [-8.644, -1.377, 11.862], [-6.464, -9.22, 11.916], [-2.115, -3.209, 11.982], [-6.505, -3.204, 12.012], [-8.624, -7.673, 12.039], [-4.367, -7.602, 12.035], [-10.833, -9.152, 12.12], [-10.665, -12.065, 12.551], [-6.603, -12.091, 12.71], [-8.314, -6.177, 14.211], [-5.17, -6.218, 14.196], [-3.887, -3.484, 14.498], [-5.364, -10.405, 14.639], [-9.63, -3.548, 14.689], [-8.25, -0.978, 14.802], [-6.744, -3.768, 14.808], [-11.077, -10.632, 14.919], [-8.15, -10.755, 15.313], [-2.461, -5.902, 15.499], [-5.395, -1.113, 15.548], [-2.381, -1.056, 15.723], [-9.621, -8.306, 15.932], [-6.774, -8.037, 15.924], [-3.912, -8.304, 16.047], [-8.228, -3.722, 17.449], [-5.368, -3.725, 17.459], [-12.706, -11.098, 17.543], [-2.458, -3.715, 17.585], [-9.721, -11.043, 17.952], [-6.807, -11.083, 18.763], [-3.915, -6.071, 18.55], [-9.667, -5.994, 18.868], [-6.805, -6.045, 18.58], [-8.262, -8.583, 18.69], [-1.005, -1.351, 18.532], [-6.829, -1.246, 18.708], [-5.342, -8.628, 18.748], [-3.966, -1.329, 18.466], [-11.13, -8.643, 18.863], [-6.858, -3.68, 20.658], [-9.722, -3.617, 21.043], [-8.245, -6.024, 21.932], [-3.944, -3.637, 20.616], [-2.531, -6.004, 21.829], [-9.7, -8.524, 21.595], [-5.395, -6.03, 21.678], [-3.95, -8.544, 21.596], [-11.112, -11.004, 20.914], [-6.832, -8.613, 21.399], [-5.3, -11.008, 22.269], [-8.257, -1.194, 21.497], [-8.354, -11.024, 22.299], [-2.537, -1.047, 21.189], [-5.376, -1.283, 21.684], [-6.874, -1.328, 24.412], [-1.123, -1.289, 24.222], [-8.315, -3.853, 24.187], [-3.969, -1.376, 24.574], [-2.532, -3.841, 23.98], [-9.752, -6.315, 25.139], [-5.442, -3.833, 23.811], [-3.983, -6.265, 24.851], [-11.19, -8.799, 24.382], [-6.849, -6.282, 24.966], [-5.407, -8.772, 24.395], [-12.608, -11.17, 25.413], [-8.294, -8.76, 24.358], [-6.845, -11.2, 25.421], [-9.75, -11.176, 25.349]]}, "structure_relaxed_in_r2scan": {"lattice_angstrom": [[-8.638, 0.0, 0.0], [-4.319, -12.216, 0.0], [0.315, -5.183, 45.495]], "species": ["Cd", "Cd", "Cd", "Cd", "Cd", "Cd", "Cd", "Cd", "Cd", "Cd", "Cd", "Cd", "Cd", "Cd", "Cd", "Cd", "Cd", "Cd", "Cd", "Cd", "Cd", "Cd", "Cd", "Cd", "Cd", "Cd", "Cd", "Cd", "Cd", "Cd", "In", "In", "In", "As", "As", "As", "As", "In", "As", "As", "In", "In", "As", "In", "In", "As", "As", "In", "As", "In", "In", "In", "As", "As", "In", "As", "In", "As", "In", "As", "In", "As", "In", "As", "In", "As", "In", "As", "In", "As", "In", "As", "In", "As", "In", "As", "In", "As", "In", "As", "In", "As", "In", "As", "In", "As", "In", "As", "In", "As", "In", "As", "In", "As", "In", "As", "In", "As", "In", "As", "In", "As", "As", "In", "In", "As", "In", "As", "As", "In", "In", "In", "As", "As", "As", "As", "In", "In", "As", "As", "In", "In", "In", "As", "As", "In", "Cd", "Cd", "Cd", "Cd", "Cd", "Cd", "Cd", "Cd", "Cd", "Cd", "Cd", "Cd", "Cd", "Cd", "Cd", "Cd", "Cd", "Cd", "Cd", "Cd", "Cd", "Cd", "Cd", "Cd", "Cd", "Cd", "Cd", "Cd", "Cd", "Cd", "Cd", "Cd", "Cd", "Cd", "Cd", "Cd", "Cd", "Cd", "Cd", "Cd", "Cd", "Cd", "Cd", "Cd", "Cd", "Cd", "Cd", "Cd", "Cd", "Cd", "Cd", "Cd", "Cd", "Cd", "Cd", "Cd", "Cd", "Cd", "Cd", "Cd", "Cd", "Cd"], "cartesian_positions_angstrom": [[-8.612, -10.648, -18.767], [-5.747, -10.686, -18.581], [-1.509, -3.351, -18.123], [-11.5, -10.687, -18.62], [-5.715, -5.783, -17.414], [-7.095, -3.368, -18.204], [-8.607, -5.802, -17.426], [-2.859, -5.762, -17.296], [-4.306, -8.222, -18.033], [-10.05, -8.284, -17.806], [-5.718, -0.857, -17.88], [-8.605, -0.916, -17.488], [-2.888, -0.842, -17.779], [-7.146, -8.373, -17.388], [-4.314, -3.252, -17.036], [-4.301, -10.592, -15.691], [-8.599, -3.494, -15.363], [-10.085, -10.802, -15.693], [-7.148, -10.863, -15.555], [-7.144, -6.113, -14.749], [-4.302, -6.367, -14.75], [-10.078, -6.134, -14.694], [-4.304, -1.083, -14.645], [-7.183, -0.946, -14.596], [-1.386, -1.004, -14.609], [-5.827, -3.522, -14.29], [-2.787, -3.522, -14.312], [-8.613, -8.599, -14.507], [-11.446, -8.782, -13.85], [-5.767, -8.751, -13.813], [-8.677, -12.047, -12.034], [-8.609, -6.043, -11.823], [-4.33, -12.184, -12.051], [-6.373, -4.61, -11.876], [-6.452, -10.538, -11.927], [-10.867, -10.521, -11.902], [-2.228, -4.627, -11.902], [-4.308, -6.271, -11.684], [-4.314, -1.448, -9.857], [-8.634, -1.497, -9.837], [-6.46, -3.007, -9.745], [-2.167, -3.012, -9.763], [-8.634, -7.653, -9.721], [-10.78, -9.21, -9.648], [-6.496, -9.222, -9.665], [-4.32, -7.738, -9.548], [-2.155, -4.542, -7.586], [-4.318, -0.046, -7.589], [-6.484, -4.543, -7.578], [-8.64, -0.04, -7.6], [-8.638, -6.09, -7.569], [-4.32, -6.054, -7.52], [-10.788, -10.739, -7.517], [-6.486, -10.736, -7.522], [-6.478, -3.054, -5.399], [-8.638, -7.635, -5.399], [-2.16, -3.054, -5.399], [-4.319, -7.635, -5.399], [-6.478, -9.162, -5.399], [-4.319, -1.527, -5.399], [-10.797, -9.162, -5.399], [-8.638, -1.527, -5.399], [-4.319, 0.0, -3.239], [-6.478, -4.581, -3.239], [0.0, 0.0, -3.239], [-2.16, -4.581, -3.239], [-4.319, -6.108, -3.239], [-6.478, -10.689, -3.239], [-8.638, -6.108, -3.239], [-10.797, -10.689, -3.239], [-6.478, -9.162, -1.08], [-4.319, -1.527, -1.08], [-10.797, -9.162, -1.08], [-8.638, -1.527, -1.08], [-2.16, -3.054, -1.08], [-4.319, -7.635, -1.08], [-6.478, -3.054, -1.08], [-8.638, -7.635, -1.08], [-4.319, -6.108, 1.08], [-6.478, -10.689, 1.08], [-8.638, -6.108, 1.08], [-10.797, -10.689, 1.08], [-8.638, 0.0, 1.08], [-2.16, -4.581, 1.08], [-4.319, 0.0, 1.08], [-6.478, -4.581, 1.08], [-2.16, -3.054, 3.239], [-4.319, -7.635, 3.239], [-6.478, -3.054, 3.239], [-8.638, -7.635, 3.239], [-10.797, -9.162, 3.239], [-8.638, -1.527, 3.239], [-6.478, -9.162, 3.239], [-4.319, -1.527, 3.239], [-8.638, 0.0, 5.399], [-2.16, -4.581, 5.399], [-4.319, 0.0, 5.399], [-6.478, -4.581, 5.399], [-8.638, -6.108, 5.399], [-10.797, -10.689, 5.399], [-4.319, -6.108, 5.399], [-6.478, -10.689, 5.399], [-4.314, -1.584, 7.509], [-6.466, -9.114, 7.521], [-10.779, -9.144, 7.553], [-8.628, -1.562, 7.542], [-6.479, -3.1, 7.59], [-8.631, -7.611, 7.578], [-4.295, -7.619, 7.569], [-2.143, -3.105, 7.607], [-8.624, -12.193, 9.576], [-12.917, -12.175, 9.632], [-6.46, -10.668, 9.64], [-10.772, -10.617, 9.756], [-6.455, -4.668, 9.746], [-2.143, -4.643, 9.798], [-4.295, -6.213, 9.821], [-8.624, -6.215, 9.844], [-4.24, -1.428, 11.799], [-8.572, -1.407, 11.87], [-6.426, -9.285, 11.947], [-2.066, -3.223, 12.057], [-6.453, -3.214, 11.966], [-8.596, -7.718, 12.057], [-4.349, -7.648, 12.063], [-10.812, -9.215, 12.148], [-10.56, -12.085, 12.717], [-6.567, -12.055, 12.81], [-8.343, -6.228, 14.259], [-5.136, -6.235, 14.242], [-3.902, -3.549, 14.737], [-5.418, -10.602, 14.989], [-9.626, -3.622, 14.765], [-8.286, -1.018, 14.757], [-6.771, -3.803, 14.787], [-11.096, -10.688, 15.088], [-8.155, -10.802, 15.738], [-2.47, -5.955, 15.578], [-5.418, -1.118, 15.562], [-2.411, -1.114, 15.708], [-9.634, -8.342, 16.009], [-6.781, -8.102, 15.865], [-3.928, -8.359, 16.075], [-8.244, -3.554, 17.589], [-5.401, -3.561, 17.544], [-12.672, -10.953, 17.914], [-2.47, -3.613, 17.527], [-9.758, -10.93, 18.181], [-6.822, -10.971, 18.889], [-3.946, -5.948, 18.494], [-9.671, -5.891, 18.736], [-6.831, -5.988, 18.255], [-8.279, -8.464, 18.824], [-1.045, -1.237, 18.542], [-6.844, -1.188, 18.75], [-5.389, -8.475, 18.813], [-3.969, -1.229, 18.493], [-11.157, -8.488, 18.911], [-6.876, -3.673, 20.661], [-9.731, -3.602, 20.971], [-8.256, -5.997, 21.888], [-3.954, -3.586, 20.618], [-2.535, -5.986, 21.647], [-9.721, -8.508, 21.65], [-5.413, -6.027, 21.428], [-3.956, -8.53, 21.61], [-11.119, -11.002, 21.012], [-6.846, -8.567, 21.535], [-5.328, -10.994, 22.165], [-8.262, -1.218, 21.549], [-8.367, -11.016, 22.263], [-2.552, -1.047, 21.217], [-5.377, -1.299, 21.767], [-6.868, -1.321, 24.457], [-1.148, -1.236, 24.175], [-8.319, -3.798, 24.111], [-3.974, -1.356, 24.643], [-2.525, -3.791, 23.925], [-9.753, -6.239, 24.981], [-5.448, -3.8, 23.73], [-3.981, -6.233, 24.472], [-11.182, -8.754, 24.436], [-6.837, -6.224, 24.815], [-5.412, -8.756, 24.374], [-12.62, -11.154, 25.235], [-8.301, -8.727, 24.341], [-6.86, -11.138, 25.324], [-9.757, -11.132, 25.319]]}}], "notes_on_the_results": {"notes": ["at electron barriers under 0.11 eV the Fermi level is inside r²SCAN's own conduction band, whose electrons may hold the barrier up", "the search could add or remove atoms at the chemical potentials given, as if from a reservoir, and the interface energy includes what that gained; had the two crystals been their only source, with pure elements left over, the same cells would give 0.49 J/m², or less if those elements reacted in turn", "in cells 2 and 4 the thin contact has sheared, changed its structure or lost its order, as most atoms in its middle have left its crystal's sites, and the interface energy includes what that gained"]}, "run_times": ["structure search with the learned potential PET-MAD, 5 runs (77 to 188 atoms): 360 to 1,002 s each on 16 vCPUs (AMD EPYC, Intel Xeon).", "r²SCAN relaxation in our DFT code, 3 runs (77 to 141 atoms): 69 to 734 s each on 16 vCPUs (AMD EPYC, Intel Xeon).", "r²SCAN single point in our DFT code (138 atoms): 675 s on 60 vCPUs (AMD EPYC).", "r²SCAN single point in our DFT code, 2 runs (141 to 188 atoms): 369 to 542 s each on 60 vCPUs (AMD EPYC, Intel Xeon).", "r²SCAN single point in our DFT code (77 atoms): 111 s on 16 vCPUs (AMD EPYC).", "r²SCAN relaxation in our DFT code (188 atoms): 1,125 s on 60 vCPUs (Intel Xeon)."]}